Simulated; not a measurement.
{"formula": "Sc2AgAl", "space_group": "P4/mmm", "property": "phonon-limited electrical resistivity", "method": {"name": "An attempt at harmonic phonons and their coupling to the electrons by linear response in r²SCAN, without spin–orbit coupling", "program": "dft", "known_error": "In our tests, several metals that have been made had an imaginary phonon in PBEsol, and of the 48 that didn't, three had one in r²SCAN."}, "values": {"resistivity_300K_microohm_cm": null}, "structure": {"cell": {"a": 3.324, "c": 7.136}, "sites": [["Sc", "2g", 0, 0, 0.2485], ["Ag", "1c", 0.5, 0.5, 0], ["Al", "1d", 0.5, 0.5, 0.5]], "relaxed_in": "r²SCAN", "starting_structure": "a calculated one from the Alexandria database"}, "ground_state": {"method": "r²SCAN", "program": "dft", "energy_above_hull_meV_per_atom": 2, "magnetic_order": "none"}, "notes_on_the_results": {"notes": ["No value is given. In r²SCAN it has an imaginary harmonic phonon, of 5.7i meV at q = (0.5, 0, 0) in the reciprocal axes of the cell that is given. The crystal may distort, or be held by its atoms' own motion, or the functional may be wrong. In that phonon, Al has 41% of the atoms' mean square displacement, Sc 34% and Ag 25%. That displacement is 66% in the plane of a and b and 34% along c. Of the mean square motion between Al and its nearest neighbours (Sc), 2% is along the bonds and the rest across them."]}, "run_times": {"this_property": ["r²SCAN single point (4 atoms, 128 k-points): 4 s on 4 vCPUs (Intel Xeon).", "r²SCAN relaxation (4 atoms, 486 k-points, 5 steps): 9 s on 4 vCPUs (Intel Xeon).", "r²SCAN relaxation (4 atoms, 2,700 k-points, 4 steps): 8 s on 16 vCPUs (Intel Xeon).", "r²SCAN DFPT electron–phonon coupling with its ground state, Boltzmann resistivity and Eliashberg equations, stopped early after an imaginary phonon (4 atoms, 432 k-points, 16-point q-mesh): 61 s on 16 vCPUs (Intel Xeon).", "Together these used 19 vCPU-minutes."]}}